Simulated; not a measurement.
{"formula": "Mg3ZnO4", "space_group": "Cmmm", "property": "point defect", "of": {"defect": "Mg on Zn's site"}, "method": {"name": "DD-RSH-CAM supercell at one k-point, with the atoms held where r²SCAN left them after a search in PBEsol, and corrected for its size", "program": "VASP 6.6.1, with our DFT code for the band gap and the permittivities, and pydefect 0.10.1 for the correction"}, "notes": ["Charges from +2 to −2 were calculated, in a supercell of 96 atoms whose images lie 10.3 Å apart. There, at one mean-value k-point, away from Γ, VASP relaxed 14 defect structures with PBEsol, and then, with r²SCAN, the best at each charge that the defect held. A relaxation stops, often at its first step in the second functional, once it is predicted to gain under 4 meV more in the first or 8 meV in the second, and that gain is counted. One that runs out of steps may have up to 50 meV left. The size correction (after Kumagai and Oba) uses a static permittivity of 12.0 to 12.8 by axis.", "An electron that might trap itself beside it wasn't sought. Only the nearest neighbours are listed, so longer bonds may be left out.", "In our tests on nine oxides of Zn, Cd or main-group metals, DD-RSH-CAM's gap was always wider than the measured one, by 0.7 eV on average. So this gap may be too wide, and levels may lie nearer one edge or both than is given.", "The remaining notes are on the crystal's structure and ground state.", "The gap in r²SCAN is typically 20 to 30% too narrow, by our tests."], "caution": "Some of these results are doubtful; see the notes after them.", "values": {"host_band_gap_eV": 7.15, "stable_charges": null, "transition_levels": [{"charges": "+1/0", "above_valence_band_eV": null, "below_conduction_band_eV": null}]}, "structure": {"cell": {"a": 5.965, "b": 8.44, "c": 2.987}, "sites": [["Mg", "2a", 0, 0, 0], ["Mg", "4f", 0.25, 0.25, 0.5], ["Zn", "2b", 0.5, 0, 0], ["O", "4h", 0.2452, 0, 0.5], ["O", "4i", 0, 0.2473, 0]], "relaxed_in": "r²SCAN", "starting_structure": "a calculated one from the Alexandria database"}, "ground_state": {"method": "r²SCAN", "program": "our DFT code", "energy_above_hull_meV_per_atom": 24, "magnetic_order": "none"}, "notes_on_the_results": {"notes": ["VASP then ran DD-RSH-CAM on two of the defect's structures and on the perfect cell, with the atoms held. Those are the states that were stable in r²SCAN or might become so, and the hybrid hasn't tested any other charge. The valence-band top is the perfect cell's highest level, moved by r²SCAN's step from its k-point to the true top, and the gap of 7.1 eV is DD-RSH-CAM's by our DFT code. DD-RSH-CAM's share of exact exchange falls from 100% at short range to 30% at long range, which is the inverse of the crystal's electronic permittivity, and is half way between at 0.3 Å.", "The study in r²SCAN has these doubts. A hole traps itself beside it by 0.65 eV, and in the perfect crystal by 0.63 eV, so the defect hardly binds it, and the energy and levels at a charge of +1 aren't counted. The hybrid ran only on its structures, so a level beside a charge of +1 isn't settled here either.", "As the Fermi level rises through the gap, the defect's charge seems to go from +1 to 0. (+1/0) isn't settled, and came out 0.75 eV above the valence-band top and 6.40 eV below the conduction-band bottom. No negative state was found to be stable in the gap.", "Counting from the valence-band top, the study from r²SCAN's energies, in HSE06's gap of 5.3 eV, has (+1/0) at 0.65 eV. That puts (+1/0) 4.64 eV below HSE06's conduction-band bottom. That study's energy at a charge of +1 isn't plain r²SCAN's, whose self-interaction tends to spread a carrier. The trapped hole's energy is taken from its orbital, as calculated in the same structure without that carrier. Not all of that study's levels are settled.", "At a charge of 0, it has 6 O at 2.11 Å, where Zn had 6 O at 2.13 Å. At a charge of +1, with one unpaired electron and 79% of the atoms' spin on four O, it has 6 O at 2.08 to 2.14 Å, where Zn had 6 O at 2.13 Å.", "With self-interaction taken out, the study in r²SCAN traps a hole 0.65 eV from the valence-band top, at a charge of +1. Methods can differ by half an eV or more on such a carrier, even on one structure.", "Another form of this crystal is 1 meV per atom lower, so this one may be unstable to a distortion that this supercell can't hold."], "on_the_method": {"known_error": "This sort of defect wasn't checked systematically, but donors' levels deeper than 0.1 eV were 0.4 eV from measured ones on average, and anion vacancies' 0.2 eV."}}, "run_times": {"this_property": ["Our DFT code, r²SCAN DFPT permittivity and Born charges with their ground state (8 atoms, 120 k-points, further k-points of its own for the field's response): 13 s on 4 vCPUs (AMD EPYC).", "Our DFT code, RPA@r²SCAN dielectric matrix at one q-point with its ground state (8 atoms, 9 k-points, 675 empty bands, 150 eV screening cutoff): 15 s on 4 vCPUs (Intel Xeon).", "Our DFT code, DD-RSH-CAM single point (8 atoms, 105 k-points): 16 s on 16 vCPUs (Intel Xeon).", "Our DFT code, DD-RSH-CAM's screened stand-in single point with band energies (8 atoms, 105 k-points, bands at 4 k-points): 27 s on 16 vCPUs (Intel Xeon).", "Our DFT code, r²SCAN single point (8 atoms, 120 k-points): 3 s on 4 vCPUs (AMD EPYC).", "Our DFT code, HSE06 single point with band energies (8 atoms, 105 k-points, bands at 4 k-points): 17 s on 16 vCPUs (Intel Xeon).", "Our DFT code, r²SCAN single point with band energies (8 atoms, 250 k-points, bands at 4 k-points): 4 s on 4 vCPUs (AMD EPYC).", "Our DFT code, r²SCAN DFPT Γ-point phonons, permittivity and Born charges with their ground state (8 atoms, 120 k-points, further k-points of its own for the field's response): 10 s on 16 vCPUs (AMD EPYC).", "pydefect, finite-size charge corrections, 15 runs: 2 to 5 s each on 4 vCPUs (AMD EPYC), summing to 47 s.", "Its runs, timed or not, include those on the perfect crystal, and the semilocal search for the defect's structures."]}}